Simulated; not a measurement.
{"material": "amorphous C₆₃Si₃₂H₅ at 2.462 g/cm³", "nominal_atomic_percent": {"C": 63.0, "H": 5.0, "Si": 32.0}, "how_its_cells_were_made": "Learned potentials (NEPs) cooled 6 melts of about 105 atoms (starting temperature 3600 to 4000 K) at 8.8 to 130 K/ps, at the stated density. Of several coolings of each, the amorphous one of lowest energy was annealed by the learned potential PET-MAD. The amorphous ones were 4 from NEP89 and 1 from the NEP fitted to PBEsol. VASP, in r²SCAN+rVV10 without spin, then relaxed each glass's atoms at 0 K. Springs hindered gas molecules from forming while it was hot. The density is an input. So fast a quench leaves far more dangling bonds than a real film has, and the composition may really crystallise or unmix.", "remarks": ["Some of these results are doubtful; see the notes after them."], "cells": 5, "density": {"method": "It's an input.", "g_per_cm3": 2.46}, "pressure": {"method": "The static pressure at that density, in r²SCAN+rVV10 by our DFT code.", "known_error": "It was within 1.5 GPa of VASP's in 19 films. It depends on the quench, and isn't a prediction of a deposited film's stress.", "gpa": -1.0}, "thermal_conductivity": {"method": "Calculated by the harmonic theory of Allen and Feldman, in r²SCAN+rVV10 without spin, by our plane-wave PAW DFT code. That relaxed each cell's atoms again at its volume, to 0.003 eV/Å, and found its force constants by perturbation theory, at 500 eV and the k-point (¼, ¼, ¼). They were interpolated to 4×4×4 wavevectors. The long-ranged forces of the Born charges are left out in every cell, where the filled and empty levels at that k-point, which may be a defect's, lie within 0.5 eV, and the levels there are smeared by 0.05 eV. A mode's diffusivity sums its couplings to the others by the heat flux, and we gave that sum's delta function a Gaussian's standard deviation of 1.8 to 1.9 meV, which is four spacings of the lower half of the modes. The modes have Bose–Einstein statistics, and the structure is frozen at every temperature. Anharmonicity, the long free paths of sound waves, any electrons' heat and a film's interfaces are left out.", "known_error": "It failed its check, and can read far too low. For 17 films of silicon nitride, silicon and carbon at room temperature, it gave a median 0.7 of the measured value, and 0.4 to 1.0 for eight in ten. It told them apart no better than one constant does. Hydrogenated silicon came out at a third of the measured value, and a bulk diamond-like carbon at under a tenth. Three carbon films read 0.8 to 1.5 at room temperature, and 0.4 to 0.9 at 100 K.", "numerical_tests": "In tests on ten networks' cells, more k-points moved the value at 300 K by 1% or less, and the Born charges' forces by up to 3%. Twice the atoms raised silicon's by 11%. VASP's force constants, with our own sum, agreed within about 1% in one cell.", "cautions": ["Some of these results are doubtful; see the notes after them."], "at_300_k_w_per_m_k": 1.06, "its_standard_error_over_the_cells": 0.02, "by_cell_at_300_k_w_per_m_k": {"1": 1.01, "2": 1.01, "3": 1.08, "4": 1.05, "5": 1.14}, "thermal_diffusivity_at_300_k_mm2_per_s": 0.552, "by_temperature_w_per_m_k": {"100 K": 0.43, "150 K": 0.673, "200 K": 0.849, "250 K": 0.972, "300 K": 1.06, "400 K": 1.17, "500 K": 1.23, "600 K": 1.26}, "notes_on_the_results": {"cautions": ["In cell 5, halving or doubling the Gaussian changes the value at 300 K by 11%.", "In every cell, halving or doubling the Gaussian changes the value at 100 K by 11 to 24%."]}}, "minimum_thermal_conductivity": {"method": "Cahill and Pohl's formula, for comparison, with the speeds of sound from Voigt's averages of VASP's r²SCAN+rVV10 elastic constants. For those a learned potential proposed how the ions follow a strain.", "known_error": "For 17 films, the value at 300 K was a median 0.75 of the measured one, and 0.55 to 1.5 for eight in ten. It told them apart no better than one constant does.", "longitudinal_and_transverse_speeds_km_per_s": [9.95, 5.82], "at_300_k_w_per_m_k": 1.6, "at_high_temperature_w_per_m_k": 2.4}, "thermodynamics": {"method": "Our harmonic sums over the same r²SCAN+rVV10 modes of our DFT code, at constant volume.", "known_error": "They weren't checked against measurements. They leave out anharmonicity, expansion, the glass transition and the configurational entropy.", "heat_capacity_j_per_g_k": {"100 K": 0.184, "150 K": 0.352, "200 K": 0.513, "250 K": 0.656, "300 K": 0.778, "400 K": 0.966, "500 K": 1.1, "600 K": 1.19}, "vibrational_entropy_at_300_k_j_per_k_and_mole_of_atoms": 9.52, "zero_point_energy_mev_per_atom": 128.0}, "vibrations": {"method": "Our sums over the same harmonic r²SCAN+rVV10 modes and Allen–Feldman diffusivities of our DFT code, with the cells pooled. A participation ratio is 1 where all atoms share a mode's energy equally.", "known_error": "They weren't checked against measurements. In four cells of various glasses, VASP's wavenumbers agreed within about 5 cm⁻¹ (root mean square). So small a cell describes the lowest band poorly, and overstates a localised mode's participation ratio.", "columns": ["per cent of the modes", "their mean diffusivity in mm²/s", "per cent of the conductivity at 300 K", "their mean participation ratio at Γ"], "by_wavenumber_per_cm": {"0 to 200": [7.3, 1.241, 30.9, 0.33], "200 to 400": [22.4, 0.686, 45.5, 0.38], "400 to 600": [20.6, 0.39, 18.3, 0.38], "600 to 800": [18.1, 0.147, 4.1, 0.23], "800 to 1000": [12.9, 0.078, 1.0, 0.12], "1000 to 1200": [6.9, 0.044, 0.2, 0.09], "1200 to 1400": [6.0, 0.028, 0.0, 0.09], "1400 to 1600": [3.8, 0.015, 0.0, 0.05], "1600 to 1800": [0.1, 0.0, 0.0, 0.02], "1800 to 2000": [0.1, 0.0, 0.0, 0.02], "2200 to 2400": [0.1, 0.0, 0.0, 0.01], "2400 to 2600": [0.1, 0.0, 0.0, 0.01], "2800 to 3000": [0.7, 0.0, 0.0, 0.01], "3000 to 3200": [0.8, 0.0, 0.0, 0.01], "3200 to 3400": [0.1, 0.0, 0.0, 0.01]}}, "notes_on_the_results": {"remarks": ["1 of the 6 melts ended with crystallites or stacked layers, and is left out."]}, "run_times": ["r²SCAN+rVV10 relaxation, perturbation theory and Allen–Feldman sums in our DFT code, 5 runs (102 to 107 atoms): 394 to 521 s each on 16 vCPUs (AMD EPYC)."]}